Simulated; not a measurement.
{"step": "Mo(CH3C(O)CC(CH3)O)* → Mo* + CH3C(O)CC(CH3)O*", "face": "Mo(110)", "about": "Part of a network of reactions for the thermal atomic layer deposition of Mo on itself. The slab was cut from the crystal at rev-vdW-DF2's lattice (a = 3.149 Å), and is 6.7 Å thick, with its lowest 50% of atoms held. In rev-vdW-DF2's tests of this slab with Cl, CO and an adatom, a finer k-mesh than the energies' moved an energy of adsorption by up to 0.03 eV (1.5%), a wider cell (where the site was the same) by 0.02 eV (0.8%), and more held layers by 0.02 eV (0.9%), where the percentages are of those energies' mean size. ", "method": "Plane-wave PAW DFT in our DFT code. rev-vdW-DF2 made the structures and vibrations, from starts that learned potentials proposed, and r²SCAN+rVV10, optB88-vdW and RPBE are single points on those structures. optB88-vdW is close kin to rev-vdW-DF2, so their agreement shows little, and RPBE has no dispersion, so it binds large fragments too weakly. A star marks what is adsorbed. Each fragment is alone in its cell on a clean face, where a film that grows is crowded and rough. Energies are electronic, with no zero-point energy unless they say so. The slab is Mo64, with its lowest 32 atoms held, in a cell of 1.12 nm² by 25 Å, with a dipole correction. Its k-mesh is 2×2 shifted for structures and 3×3 for energies, which are extrapolated from a Gaussian smearing of 0.2 eV. Each energy had a search for lower electronic states. rev-vdW-DF2's also tested for a magnet, and the other methods have spin only where it found one. Wavenumbers are with the slab held still, so by the reduced mass the stretch of a bond to one of its atoms is too low, by up to about half where that atom is much the lighter. Reactants and products are each at their lowest found, and apart, from runs that aren't among those timed here. Atoms count as bonded within 1.22 times the sum of their covalent radii plus 0.1 Å, and hollows of different stacking aren't told apart.", "search": "The learned potential PET-MAD began 32 scans, and refined the lowest, which it also tried at 24 other places. Another learned potential climbed from 32 copies of the lowest tops. DFT tried 3 of the lowest paths, and a lower one may exist. Moves between sites and conformers are taken to be faster than the step. One calculator jumped between all these structures, which is the likely cause of any warning on its trajectory's energy.", "known_errors": ["Against 15 barriers of small molecules on Ru, Rh, Ir and NiAl, derived from measurements (three are those of functionals that match molecular beams, one of them RPBE), the mean absolute error was 0.41 eV (46% of the mean size) in rev-vdW-DF2, 0.50 (55%) in r²SCAN+rVV10, 0.35 (39%) in optB88-vdW and 0.16 (18%) in RPBE. On average rev-vdW-DF2 put the 7 from the gas 0.56 eV (77%) too low, the 5 splittings on the surface 0.29 eV (31%) too low and the 3 recombinations 0.28 eV (22%) too high. In rev-vdW-DF2, 29 differences between them of over 0.2 eV (0.87 on average) were 58% off, and 86% had the right sign. So rev-vdW-DF2 missed our pass mark (0.2 eV and 25%, with differences under 50% off and 85% right in sign). RPBE met it. Trends between faces are barely tested. No measured case had a halogen, a precursor or a large ligand, or was on Mo or a silicide.", "In all 26 whole reactions that were checked against tabulated enthalpies (of metal halides, carbonyls and RuO₄), all four methods put the way from the gaseous precursor to the film too far uphill, by a mean 1.6 to 1.9 eV a molecule (47% to 57% of the mean size). Their spread doesn't show this error, and how it's shared among the steps is unknown.", "A random 162 steps were searched again on PET-MAD alone, about three times as hard and from another seed. In rev-vdW-DF2 its top was over 0.1 eV lower (about 14% of a typical barrier) in 24, and that much higher in 11. Only 10 of the lower ones were converged saddles that lead to the products, and those were at most 0.5 eV lower.", "As a test of the program alone, VASP made r²SCAN+rVV10 single points on the same structures for 1099 steps of smaller fragments without spin. Its barriers differed from our DFT code's by a mean 0.004 eV (0.6% of their mean size), and by at most 0.03."], "outcome": "The top is a saddle that was converged on DFT's forces, with a negative curvature along its mode. DFT relaxations from its two sides gave the structures before and after it. Those could stop at 0.05 eV/Å, so either may be a shelf and no true minimum.", "top_above_the_reactants_eV": {"rev-vdW-DF2": 0.53, "r²SCAN+rVV10": 0.54, "optB88-vdW": 0.52, "RPBE": 0.62, "range": "0.10 eV, 18% of their mean size (0.02 eV without RPBE)"}, "reaction_energy_eV": {"rev-vdW-DF2": -0.32, "r²SCAN+rVV10": -0.32, "optB88-vdW": -0.3, "RPBE": -0.23, "range": "0.09 eV, 31% of their mean size (0.02 eV without RPBE)", "signs": "agree"}, "rates": {"about": "By transition-state theory, at kT/h over the highest in free energy of the top and the two sides, with no tunnelling, diffusion or count of equivalent paths. Where two fragments meet, a constant is per site, and is to be multiplied by both coverages. The adsorbate's atoms vibrate harmonically on a rigid slab, with imaginary modes and those under 50 cm⁻¹ raised to that, which understates the entropy of what is loosely bound.", "°C": [200, 300, 400], "forward": {"rev-vdW-DF2_zero_point_change_to_the_top_eV": -0.02, "rev-vdW-DF2_prefactor_over_the_top_at_300_°C_per_s": "3.2e+12", "log10_rate_constant_per_s": {"rev-vdW-DF2": [7.0, 8.0, 8.6], "r²SCAN+rVV10": [6.9, 7.9, 8.6], "optB88-vdW": [7.1, 8.1, 8.7], "RPBE": [6.1, 7.2, 8.0], "range": [1.0, 0.9, 0.7], "range_without_RPBE": [0.2, 0.2, 0.1]}}, "backward": {"rev-vdW-DF2_zero_point_change_to_the_top_eV": 0.0, "rev-vdW-DF2_prefactor_over_the_top_at_300_°C_per_s": "1.7e+12", "log10_rate_constant_per_s": {"rev-vdW-DF2": [3.1, 4.7, 5.8], "r²SCAN+rVV10": [3.0, 4.6, 5.8], "optB88-vdW": [3.4, 4.9, 6.0], "RPBE": [3.2, 4.7, 5.8], "range": [0.4, 0.3, 0.2], "range_without_RPBE": [0.4, 0.3, 0.2]}}}, "in_rev-vdW-DF2": {"apart": {"Mo(CH3C(O)CC(CH3)O)*": "Mo to 4 Mo; C to 2 Mo; C to 1 Mo; O to 2 Mo", "Mo*": "Mo to 4 Mo", "CH3C(O)CC(CH3)O*": "C to 1 Mo (×2); O to 2 Mo (×2); C to 2 Mo"}, "along_the_path": {"before": {"eV_against_the_top_on_the_structures_mesh": -0.25, "parting_Mo1–O7_Å": 2.13, "bonded": "Mo to 3 Mo; O to 1 Mo; C to 2 Mo (×2); O to 2 Mo"}, "top": {"eV_against_the_top_on_the_structures_mesh": 0.0, "parting_Mo1–O7_Å": 2.61, "bonded": "Mo to 4 Mo; O to 1 Mo; C to 2 Mo (×2); O to 2 Mo"}, "after": {"eV_against_the_top_on_the_structures_mesh": -0.5, "parting_Mo1–O7_Å": 3.96, "bonded": "Mo to 4 Mo; O to 1 Mo; C to 2 Mo (×2); O to 2 Mo"}}, "at_the_top": {"bonds_to_the_slab_Å": {"Mo1–Mo(s)": [2.29, 2.42, 2.86, 3.34], "O7–Mo(s)": [2.15], "C8–Mo(s)": [2.16, 2.23], "C9–Mo(s)": [2.41, 2.5], "O14–Mo(s)": [2.08, 2.19]}, "own_bonds_Å": {"C2–C6": 1.5, "C6–O7": 1.32, "C6–C8": 1.4, "C8–C9": 1.45, "C9–C10": 1.51, "C9–O14": 1.42}, "bader_charge_e": -1.58, "bader_charges_e": {"Mo1": 0.1, "C2": 0.02, "C6": 0.64, "O7": -1.17, "C8": -0.49, "C9": 0.25, "C10": 0.04, "O14": -1.07}, "work_function_eV": {"clean": 4.84, "with_it": 4.08}, "d_band_centre_of_the_bonded_atoms_when_clean_eV": -0.21, "largest_move_of_a_slab_atom_Å": 0.21, "wavenumbers_cm-1": "85i 55 112 116 130 141 165 186 206 223 235 249 277 347 383 463 489 532 570 599 767 831 953 990 1003 1008 1074 1206 1239 1340 1351 1391 1414 1420 1428 1445 2909 2925 2979 2985 3023 3039", "structure_Å": "Mo1 0.00 0.00 1.80; C2 -2.46 -2.44 3.79; H3 -3.53 -2.70 3.88; H4 -1.92 -2.84 4.66; H5 -2.36 -1.34 3.82; C6 -1.86 -2.98 2.53; O7 -0.67 -2.49 2.20; C8 -2.49 -3.95 1.74; C9 -3.65 -4.77 2.03; C10 -3.71 -5.65 3.26; H11 -3.91 -5.04 4.16; H12 -2.76 -6.18 3.39; H13 -4.52 -6.40 3.17; O14 -4.94 -4.28 1.68; Mo(s) 0.66 2.19 0.07; Mo(s) 1.64 -0.35 0.05; Mo(s) -0.12 -2.91 0.16; Mo(s) -1.25 -0.34 -0.09; Mo(s) -2.09 -5.40 0.19; Mo(s) -2.98 -2.76 -0.09; Mo(s) -4.78 -5.58 0.06; Mo(s) -5.68 -2.93 0.12"}}, "run_times": ["a search for a fragment's poses with the learned potential PET-MAD (78 atoms): 461 s on 16 vCPUs (AMD EPYC).", "a search for a step's saddles with the learned potential PET-MAD (78 atoms): 1,057 s on 16 vCPUs (AMD EPYC).", "rev-vdW-DF2 search for a saddle and its ends in our DFT code, with the learned potential PET-MAD choosing the steps, 3 runs (78 atoms): 414 to 1,177 s each on 16 vCPUs (AMD EPYC, Intel Xeon).", "rev-vdW-DF2 relaxation of a slab in our DFT code (64 atoms): 29 s on 16 vCPUs (AMD EPYC).", "rev-vdW-DF2 single point on a slab in our DFT code, with a search for lower electronic states, 3 runs (64 to 78 atoms): 20 to 377 s each on 16 vCPUs (AMD EPYC).", "r²SCAN+rVV10 single point on a slab in our DFT code, with a search for lower electronic states, 2 runs (64 to 78 atoms): 166 to 238 s each on 16 vCPUs (AMD EPYC).", "optB88-vdW single point on a slab in our DFT code, with a search for lower electronic states, 2 runs (64 to 78 atoms): 41 to 160 s each on 16 vCPUs (AMD EPYC, Intel Xeon).", "RPBE single point on a slab in our DFT code, with a search for lower electronic states, 2 runs (64 to 78 atoms): 45 to 61 s each on 16 vCPUs (AMD EPYC).", "searches for saddles and their ends with a learned potential, and not DFT (78 atoms): 17 s on one shared H100.", "rev-vdW-DF2 force constants of an adsorbate by finite differences in our DFT code, 3 runs (78 atoms): 445 to 1,331 s each on 16 vCPUs (AMD EPYC, Intel Xeon)."]}